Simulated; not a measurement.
{"material": "Tm on ZnO(000-1)", "family": "contacts to zinc oxide and gallium oxide", "design": {"semiconductor": "ZnO", "face": "(000-1)", "contact": "Tm"}, "method": "Our DFT code. The contact is strained by up to 7% to fit the semiconductor's face, in up to eight orientations. For each, the learned potential PET-MAD searches where the two crystals end and how their outer atoms lie. Cells are ranked by its interface energy plus its energy for straining 1 nm of the contact. The lowest four, of those within 0.4 J/m² of the lowest, are relaxed in r²SCAN with PAW at 480 eV. Each alternates semiconductor and contact, with no vacuum and two interfaces, which are searched separately. Unless the face is polar, its barrier is the mean of the two. The electrostatic potential in the semiconductor's middle places the bulk's HSE06 band edges against r²SCAN's Fermi level, and the result is the mean over the cells. A cell's k-mesh is shifted to leave out the zone's centre and its other high-symmetry points, so that r²SCAN's narrow gap holds the Fermi level back less. VASP supplied the edges' small steps from the k-mesh to the true extrema, and the valence edge's rise by spin–orbit coupling.", "check_against_measurements": {"summary": "This method failed its comparison with measurements on such contacts. Against published electron barriers of 28 contacts on ZnO and β-Ga₂O₃, it was 0.57 eV off (root mean square), and 0.28 eV too low on average. The difference between two contacts was 0.75 eV off, which is worse than the 0.25 eV of predicting none, as it makes barriers vary with the metal far more than measured ones do. Compounds and interface energies are unchecked. That comparison came before the search was made to favour stoichiometric faces, and a rerun of most of its cases was still worse than predicting none. The calculated gaps of ZnO and β-Ga₂O₃ are only 2.50 and 4.19 eV, against a measured 3.35 (as quoted in Allen's thesis, University of Canterbury, 2008) and 4.88 (as quoted by Mock et al., Physical Review B 96, 245205, 2017), so hole barriers are probably too low. So these values are this method's, and aren't known to be a real contact's.", "properties": {}}, "known_limit": "Where our DFT code holds a lanthanide's 4f shell in the core, it uses pslibrary's PAW files with an added f projector. That projector was set by agreement with VASP, so a repeat in VASP isn't wholly independent.", "no_result": "1 of its 1 cells gave no result, as their electrons didn't reach self-consistency, their distances or energies were impossible, or their runs were lost.", "run_times": ["structure search with the learned potential PET-MAD (90 atoms): 405 s on 16 vCPUs (AMD EPYC).", "r²SCAN relaxation in our DFT code (90 atoms): 81 s on 16 vCPUs (Intel Xeon).", "r²SCAN single point in our DFT code (90 atoms): 649 s on 16 vCPUs (Intel Xeon)."]}